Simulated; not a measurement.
{"formula": "Sn2TeSe6", "space_group": "C2/m", "property": "large polarons", "method": {"name": "r²SCAN+rVV10, by Fröhlich's model and Feynman's solution of it, from the band masses, the Born charges and the vibrations at Γ, with the response to a field in r²SCAN", "program": "dft", "known_error": "In our tests on six simple semiconductors and halides, the electrons' coupling lay within 20% of the value that follows from measurements in five (listed by Devreese, arXiv:cond-mat/0004497) and was half of it in CuCl (whose measured phonon we took from memory), and holes, edges of d or f bands and compounds of Pb, Bi or Po weren't tested."}, "notes": ["Spin–orbit coupling is left out. Where an edge is made of the levels of Sn or Te or Se, other than s levels, it can change that carrier's mass severalfold, and the other values change with the mass.", "Masses are in electron masses, at the polar phonons' energy from each band edge, and α is the Fröhlich coupling. The model leaves out short-range forces, which can trap a carrier whatever its α.", "Here k is in the reciprocal vectors of the cell that is given."], "caution": "Some of these results are doubtful; see the notes after them.", "values": {"electron_frohlich_coupling": 0.825, "electron_polaron_binding_meV": 17, "electron_polaron_mass_m_e": 0.41, "hole_frohlich_coupling": 0.999, "hole_polaron_binding_meV": 20, "hole_polaron_mass_m_e": 0.67, "mean_longitudinal_polar_phonon_meV": 20}, "structure": {"cell": {"a": 16.674, "b": 3.864, "c": 7.734, "beta": 103.06}, "sites": [["Sn", "4i", 0.3327, 0, 0.6649], ["Te", "2a", 0, 0, 0], ["Se", "4i", 0.1725, 0, 0.0898], ["Se", "4i", 0.166, 0, 0.5824], ["Se", "4i", 0.5002, 0, 0.7376]], "relaxed_in": "r²SCAN+rVV10", "starting_structure": "a calculated one from the Alexandria database"}, "ground_state": {"method": "r²SCAN+rVV10", "program": "dft", "energy_above_hull_meV_per_atom": 8, "magnetic_order": "none"}, "notes_on_the_results": {"notes": ["ε∞ is 12.26 and ε₀ is 36.3, and 1/ε∞ − 1/ε₀, as a mean over directions, is 0.0494. The longitudinal polar modes that screen most lie between 13 and 25 meV.", "Electrons, at a point near k = (0, 0.53, 0): the conductivity mass is 0.34, and α uses ⟨√m⟩² = 0.40. Summed over the polar modes, α is 0.82, and with a mean phonon of 20 meV the length √(ħ/2mω) is 21.9 Å. The polaron is bound by 16.7 meV, and its mass is 0.41. With the band's anisotropy, the coupling is taken to add to the polaron's mass as α = 0.96 would in a round band. By direction and band, the masses run from about 0.17 to 0.70 or more, so one mass stands for them only roughly. Another valley at a point near k = (0.16, 0, 0), 0.08 eV further from the gap, is left out.", "Holes, at a point near k = (1, 0.2, −0.5): the conductivity mass is 0.55, and α uses ⟨√m⟩² = 0.60. Summed over the polar modes, α is 1.00, and with a mean phonon of 20 meV the length √(ħ/2mω) is 17.8 Å. The polaron is bound by 20.1 meV, and its mass is 0.67. With the band's anisotropy, the coupling is taken to add to the polaron's mass as α = 1.12 would in a round band. By direction and band, the masses run from about 0.38 to 1.6 or more, so one mass stands for them only roughly.", "With so narrow a calculated gap, ε∞ and a light band's mass can be far off, and the polarons' values with them.", "The remaining notes are on the crystal's structure and ground state.", "In r²SCAN+rVV10, a gap as narrow as this crystal's is often half the real one, or less."]}, "run_times": {"this_property": ["r²SCAN+rVV10 finite-difference Γ-point phonons with their ground state (9 atoms, 96 k-points): 90 s on 16 vCPUs (AMD EPYC).", "r²SCAN DFPT permittivity and Born charges with their ground state (9 atoms, 96 k-points, 288-point k-mesh for the density and further k-points of its own for the field's response): 2.0 min on 16 vCPUs (AMD EPYC).", "r²SCAN+rVV10 single point with band energies, 2 runs (9 atoms, 96 k-points): 15 s (bands at 197 k-points) and 16 s (bands at 196 k-points) on 16 vCPUs (AMD EPYC).", "r²SCAN+rVV10 single point with band energies, 4 runs (9 atoms, 96 k-points): from 11 s (bands at 1 k-point) to 13 s (bands at 10 k-points) on 4 vCPUs (AMD EPYC), summing to 47 s.", "Together these used 67 vCPU-minutes."]}}